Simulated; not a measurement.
{"formula": "NaLi3(NH2)4", "space_group": "I-4", "property": "Seebeck coefficient against doping and temperature", "of": {"carriers": "electrons"}, "method": {"name": "Boltzmann equation at a constant relaxation time, on HSE06's bands with spin–orbit coupling, as our own script fitted them to its levels and r²SCAN's", "program": "The DFT code and BoltzTraP2 26.3.1", "known_error": "In our only tests with gaps over 1 eV in r²SCAN, on three oxides and TiCoSb, whose gaps reach 2.2 eV, it fell short of all 14 measured coefficients, typically by a third."}, "notes": ["BoltzTraP2 interpolated the bands from 216 k-points that symmetry leaves distinct, and misses further points near the edges by about 1 meV.", "Each mass is that of one parabolic band with as many electrons and the same conductivity or Seebeck coefficient.", "The values without an axis are for grains of all orientations side by side.", "While one sign of carrier conducts, the coefficient depends on how the relaxation time changes with energy, and not on its length. The second set of values has scattering in proportion to the density of states, which in doped crystals missed measurements by more, nearly always falling short, and sometimes had the wrong sign.", "The highest power factor is sought among the dopings of 10¹⁷ to 10²¹ per cm³ that give the coefficient the carriers' own sign, and leave the Fermi level within 0.5 eV of the gap.", "Doping only moves the Fermi level in the static crystal's bands, which is crude at 10²¹ per cm³. Phonon drag and polarons are left out, and whether the crystal can be so doped or so heated isn't calculated.", "The remaining notes are on the crystal's structure and ground state.", "The gap in r²SCAN is typically 20 to 30% too narrow, by our tests."], "caution": "Some of these results are doubtful; see the notes after them.", "structure": {"cell": {"a": 4.993, "c": 11.474}, "sites": [["Na", "2a", 0, 0, 0], ["Li", "2c", 0, 0.5, 0.25], ["Li", "4e", 0, 0, 0.2386], ["N", "8g", 0.2322, 0.2584, 0.3519], ["H", "8g", 0.0771, 0.6767, 0.6383], ["H", "8g", 0.0958, 0.2566, 0.4184]], "relaxed_in": "r²SCAN", "starting_structure": "a calculated one from the Materials Project"}, "values": {"net_doping_per_cm3": [1e+18, 1e+19, 1e+20, 1e+21], "seebeck_coefficient_microvolt_per_K": {"300 K": [-419, -227, -76, null], "600 K": [-509, -313, -136, null], "900 K": [-563, -366, -180, null]}, "seebeck_coefficient_with_scattering_by_density_of_states_microvolt_per_K": {"300 K": [-369, -182, -50, null], "600 K": [-460, -265, -97, null], "900 K": [-512, -315, -134, null]}, "seebeck_coefficient_by_axis_microvolt_per_K": {"a": {"300 K": [-419, -227, -77, null], "600 K": [-510, -314, -136, null], "900 K": [-564, -367, -181, null]}, "c": {"300 K": [-418, -226, -76, null], "600 K": [-508, -312, -135, null], "900 K": [-562, -364, -178, null]}}, "conductivity_over_relaxation_time_1e18_per_ohm_m_s": {"300 K": [0.049, 0.49, 4.7, null], "600 K": [0.048, 0.48, 4.6, null], "900 K": [0.046, 0.46, 4.5, null]}, "conductivity_over_relaxation_time_by_axis_1e18_per_ohm_m_s": {"a": {"300 K": [0.047, 0.47, 4.5, null], "600 K": [0.046, 0.46, 4.4, null], "900 K": [0.044, 0.44, 4.3, null]}, "c": {"300 K": [0.054, 0.53, 5.1, null], "600 K": [0.052, 0.52, 5.0, null], "900 K": [0.05, 0.5, 4.8, null]}}, "fermi_level_above_the_conduction_band_bottom_eV": {"300 K": [-0.06, 0.01, 0.13, null], "600 K": [-0.18, -0.05, 0.12, null], "900 K": [-0.31, -0.13, 0.09, null]}, "conductivity_mass_in_electron_masses": {"300 K": [0.57, 0.57, 0.6, null], "600 K": [0.59, 0.59, 0.61, null], "900 K": [0.61, 0.61, 0.63, null]}, "seebeck_mass_in_electron_masses": {"300 K": [0.56, 0.56, 0.57, null], "600 K": [0.57, 0.57, 0.57, null], "900 K": [0.57, 0.57, 0.58, null]}, "highest_power_factor_over_relaxation_time_1e10_W_per_m_K2_s": {"300 K": 3.1, "600 K": 8.5, "900 K": 15}, "doping_at_that_power_factor_per_cm3": {"300 K": 4e+19, "600 K": 1e+20, "900 K": 2e+20}, "seebeck_coefficient_at_that_power_factor_microvolt_per_K": {"300 K": -129, "600 K": -136, "900 K": -137}, "gap_of_these_bands_eV": 4.17}, "ground_state": {"method": "r²SCAN", "program": "dft", "energy_above_hull_meV_per_atom": 0, "magnetic_order": "none"}, "notes_on_the_results": {"notes": ["The bands are r²SCAN's, corrected by a fit to HSE06's own levels at 56 k-points. Near the edges the fit misses a point that is left out of it by about 1 meV, on average.", "The bands have a gap of 4.17 eV, against a gap of 3.21 eV in r²SCAN with spin–orbit coupling.", "Within 0.3 eV of their bottom, the conduction bands have minima at Γ (one valley).", "A null Seebeck coefficient at one doping is where the Fermi level would lie over 0.5 eV beyond the gap, which wasn't calculated."]}, "run_times": {"this_property": ["r²SCAN+SOC single point with band energies, 4 runs (16 atoms, 75 k-points): from 7 s (bands at 8 k-points) to 20 s (bands at 191 k-points) on 16 vCPUs (AMD EPYC), summing to 43 s.", "Gaussian-process model of a hybrid's correction to the bands, 3 runs: 2 s each on 4 vCPUs (AMD EPYC), summing to 6 s.", "HSE06+SOC single point with band energies, 2 runs (16 atoms, 32 k-points, light settings): 37 s (bands at 20 k-points) and 52 s (bands at 28 k-points) on 16 vCPUs (AMD EPYC).", "BoltzTraP2, band interpolation and Boltzmann transport (16 atoms, 10 bands, 216 irreducible k-points): 6 s on 4 vCPUs (AMD EPYC).", "BoltzTraP2, band interpolation and search for valleys (16 atoms, 10 bands, 216 irreducible k-points): 3 s on 4 vCPUs (Intel Xeon).", "Together these used 36 vCPU-minutes."]}}